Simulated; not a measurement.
{"formula": "PdCuSn2", "space_group": "P-3m1", "property": "Mössbauer parameters", "of": {"nucleus": "119Sn"}, "method": {"name": "r²SCAN", "program": "dft", "known_error": "In our tests its isomer shifts missed 27 measured ones by 0.12 mm/s on average, and its splittings were typically a quarter off, and too large for tin(II)."}, "notes": ["The parameters are for atoms at rest. Velocities are for the γ ray of 23.87 keV. The splitting has the sign of eQVzz, for the excited level's tabulated quadrupole moment Q of −132 mb (Stone, IAEA, INDC(NDS)-0833, 2021).", "The isomer shift is against CaSnO₃ or SnO₂, from the density at the nucleus by a straight line that is fitted to the measured shifts of 27 sites. How well it ranks similar crystals hasn't been tested.", "Spin–orbit coupling is left out, which can move the gradients at and beside Sn. In our tests it moved some heavy elements' by next to nothing, and Bi's in Bi₂Se₃ by over half."], "structure": {"cell": {"a": 4.096, "c": 5.32}, "sites": [["Pd", "1a", 0, 0, 0], ["Cu", "1b", 0, 0, 0.5], ["Sn", "2d", "1/3", "2/3", 0.2578]], "relaxed_in": "r²SCAN", "starting_structure": "a guess, made by putting other elements into another crystal's structure, and relaxing or resizing it with learned potentials"}, "values": {"sites": {"Sn": {"isomer_shift_mm_per_s": 2.0, "quadrupole_splitting_mm_per_s": -0.41, "Vzz_1e21_V_per_m2": 5.0, "asymmetry": 0, "Vzz_axis": "along c"}}}, "ground_state": {"method": "r²SCAN", "program": "dft", "energy_above_hull_meV_per_atom": 8, "magnetic_order": "none"}, "notes_on_the_results": {"notes": ["By Löwdin's projections, Sn's valence shell holds 1.54 s and 2.69 p electrons, of which the p orbital along the axis of Vzz holds 0.86 electrons, and the two across it 0.92 each on average. These counts move charge from anions to cations, so they compare only between sites with like neighbours, and to about 0.03 electron. In our tests an imbalance of under 0.2 electron followed the gradient poorly. In a few test crystals an s electron was worth about +3.6 mm/s of shift, and a p electron −0.4."]}, "run_times": {"this_property": ["r²SCAN single point with electric field gradients, 2 runs (4 atoms): 11 s (6,174 k-points) and 22 s (13,122 k-points) on 16 vCPUs (AMD EPYC).", "r²SCAN single point (4 atoms, 3,328 k-points): 25 s on 4 vCPUs (AMD EPYC).", "Together these used 10 vCPU-minutes."]}}